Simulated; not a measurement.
{"subject": "Diffusion of one Al adatom on Al(111) under 3% of biaxial tension", "series": ["Adatoms on Al(111) under 3% of biaxial tension, in which the adatom changes", "Al adatoms on Al(111), under strain, in which the biaxial strain changes"], "substrate": "The cell has Al₆₄ and one adatom, in 11.62 × 11.62 Å at 60°, and is 22.4 Å high. It was cut from the fcc crystal (a = 3.990 Å in r²SCAN+rVV10), with close-packed rows along x, and its lowest 32 atoms are held. The clean slab was relaxed in each semilocal method, also from one random shake, which found nothing lower by over 0.02 eV. No other reconstruction was tried, whatever the real face does.", "method": {"r²SCAN+rVV10": "Plane-wave PAW in the DFT code, with a cutoff of 450 eV (the middle of a smooth one), 3 × 3 k-points centred on Γ, Gaussian smearing of 0.15 eV extrapolated to zero, and a dipole correction. Sites and saddles were run without spin, unless a test of each found a lower magnetic state. Each site and saddle is converged to 0.03 eV/Å on DFT's own forces, and each saddle's DFT curvature along its path is negative or nearly zero, unless a doubt says otherwise. Forces had an SCF tolerance of 1e-6 eV an atom, which is looser than the default. Each energy had the default, and the program's search for lower electronic states.", "PBEsol": "Converged in the same way at its own lattice constant (+0.6%), with a cutoff of 420 eV. Its points began at r²SCAN+rVV10's, and it had no search of its own for other sites or paths.", "RPBE": "Converged in the same way at its own lattice constant (+1.9%), with a cutoff of 420 eV. Its points began at r²SCAN+rVV10's, and it had no search of its own for other sites or paths.", "search": "The learned potential PET-MAD-S v1.6.0 and then PET-OMat-S v1.0.0, corrected to this case's 20 r²SCAN+rVV10 points, proposed the structures. From 6 unlike places it found 2 sites and traced 2 paths between sites, and 4 exchanges with one surface atom, of which DFT followed the lowest if it came within about 0.6 eV of the hops. Every energy here is DFT's, but which sites a saddle joins, and the stability of each point in other directions, rest on that corrected potential.", "left_out": "The energies have no zero-point or thermal part, and no spin–orbit coupling. The cell is neutral, and the surface has no defects but those named."}, "known_errors": ["No measurement on a strained, capped, alloyed or partly covered metal was compared. Against 87 measured barriers on flat faces, mostly of metals, r²SCAN+rVV10's median error is 26% (0.08 eV), more often too high than too low, which misses our mark of 20%. Between cases that share an adatom or a substrate and differ by over 0.1 eV, it has the right order in 169 of 186 pairs, with a mean error of 47% of the mean difference. The measurements have errors too, and those of different laboratories sometimes differ severalfold. On the 67 that all three have, the median errors are 25% in r²SCAN+rVV10, 26% in PBEsol and 19% in RPBE.", "Against 26 measured adsorption energies of metal atoms, nearly all on metals, r²SCAN+rVV10's median error is 26% (0.53 eV; always guessing the measured median gives 15%), and it binds too strongly in 21. That misses our mark of 10%.", "A harder search from other starts, begun on another potential, was made for 24 random cases of this sort. It changed none of 31 barriers by over 0.03 eV, and 2 more had a value in only one of the searches. Rearranged structures are only met by chance, and it met one over 0.1 eV below the usual search's lowest in 1 of those cases. In one its lowest site was 1.6 eV (20%) higher.", "In 15 random cases on flat metals, two more layers with a finer k-mesh and more vacuum changed barriers by a mean of 0.01 eV (2% of their mean size) and at most 0.03 eV, and adsorption energies by a mean of 0.04 eV (1% or less of their mean size) and at most 0.14 eV. In 1 case the larger cell gave no barrier. In one more the two cells' lowest sites were unlike structures, 2.8 eV apart.", "In 11 random cases on flat metals, a wider cell changed barriers by a mean of 0.01 eV (3% of their mean size) and at most 0.07 eV, and adsorption energies by a mean of 0.04 eV (1% of their mean size) and at most 0.11 eV. In one more the two cells' lowest sites were unlike structures, 1.1 eV apart."], "meanings": "An adsorption energy is from the clean slab and the free atom, and is negative where the atom binds. A barrier for hopping is the highest saddle on the lowest route that was found from the adatom's lowest site to a copy of it, less that site's energy. A structure counts as rearranged, and not as a site, if an atom of the slab has left its place, or if the adatom lies over 2 Å below where it would touch the slab from above (by covalent radii).", "energies_eV": {"barrier for hopping, in the easiest direction": {"r²SCAN+rVV10": 0.057, "PBEsol": 0.049, "RPBE": 0.056}, "adsorption energy": {"r²SCAN+rVV10": -3.055, "PBEsol": -3.154, "RPBE": -2.664}}, "agreement_between_methods": ["The barrier for hopping spans 0.008 eV among these 3 methods, or 15% of their mean size.", "The adsorption energy spans 0.490 eV among these 3 methods, or 17% of their mean size.", "They agree on the sign of each energy that more than one of them gives."], "rates_per_second": {"about": "At 25, 100, 250 and 400 °C, for crossing one copy of that saddle from the site that its barrier counts from, by transition-state theory with no tunnelling or recrossing. Every method takes r²SCAN+rVV10's prefactors, which treat the adatom alone, on a held slab, as a quantum harmonic oscillator. The prefactors haven't been checked against measurements, and an error of 0.1 eV in a barrier changes a rate 49-fold at 25 °C and 5.6-fold at 400 °C.", "hopping, in the easiest direction": {"prefactor": "4.2e12, 4.2e12, 4.2e12, 4.2e12 (from vibrations of 4.6, 4.7 and 6.8 THz at the site, and 5.3 and 6.8 THz across the saddle)", "note": "The barrier is under 3 kT from 25 °C in r²SCAN+rVV10, PBEsol and RPBE. The motion is then no longer by separate hops, and the rate is only a scale.", "r²SCAN+rVV10": "4.6e11, 7.1e11, 1.2e12, 1.6e12", "PBEsol": "6.3e11, 9.1e11, 1.4e12, 1.8e12", "RPBE": "4.8e11, 7.3e11, 1.2e12, 1.6e12", "fastest_over_slowest": "1.4, 1.3, 1.2, 1.1"}}, "routes_in_r²SCAN+rVV10": {"barrier for hopping, in the easiest direction": "Routes of this height span the whole plane. On the corrected potential one of them has 2 moves, of 1.7 and 1.7 Å, and advances by (-1.5, 2.5) Å."}, "sites_and_saddles_in_r²SCAN+rVV10": {"lowest site": {"place": "an hcp hollow (above an atom of the second layer)", "nearest_neighbours_A": "3 Al at 2.63", "height_over_the_clean_slab's_outermost_atom_A": 1.93, "most_displaced_atom_of_the_slab": "Al, by 0.16 Å", "adatom's_Bader_charge_e": 0.2, "adatom's_Hirshfeld_moment_muB": 0.0, "change_in_the_work_function_eV": 0.1, "atoms_around_the_adatom_A": "Al 0.00 0.00 0.00; Al 1.58 0.91 -1.89; Al -0.01 -1.83 -1.89; Al -1.59 0.91 -1.89; Al -0.01 3.39 -1.92; Al 2.94 -1.70 -1.92; Al -2.95 -1.70 -1.93; Al 0.00 0.00 -4.12"}, "saddle of the hop": {"energy_over_the_lowest_site_eV": 0.057, "place": "0.3 Å from an fcc hollow (above no atom of the second layer)", "nearest_neighbours_A": "2 Al at 2.61, 1 Al at 2.73", "height_over_the_clean_slab's_outermost_atom_A": 1.97, "most_displaced_atom_of_the_slab": "Al, by 0.17 Å", "adatom's_Bader_charge_e": 0.16, "adatom's_Hirshfeld_moment_muB": 0.0, "change_in_the_work_function_eV": 0.13, "adatom's_rough_share_of_the_motion_along_the_path": 0.66, "atoms_around_the_adatom_A": "Al 0.00 0.00 0.00; Al -1.28 -1.13 -1.97; Al 0.34 1.68 -1.97; Al 1.71 -0.99 -1.88; Al -2.56 1.48 -1.91; Al 0.29 -3.56 -1.98; Al 3.23 1.53 -1.98"}, "other site 1": {"energy_over_the_lowest_site_eV": 0.052, "place": "an fcc hollow (above no atom of the second layer)", "nearest_neighbours_A": "2 Al at 2.64, 1 Al at 2.65", "height_over_the_clean_slab's_outermost_atom_A": 2.01, "most_displaced_atom_of_the_slab": "Al, by 0.10 Å", "adatom's_Bader_charge_e": 0.16, "adatom's_Hirshfeld_moment_muB": 0.0, "change_in_the_work_function_eV": 0.13, "atoms_around_the_adatom_A": "Al 0.00 0.00 0.00; Al 1.53 -0.89 -1.96; Al -0.01 1.77 -1.96; Al -1.54 -0.88 -1.96; Al 2.91 1.68 -2.00; Al -0.01 -3.36 -2.00; Al -2.92 1.68 -2.00"}}, "clean_surface": {"work_function_eV": {"r²SCAN+rVV10": 4.02, "PBEsol": 3.98, "RPBE": 3.85}}, "free_atom": {"moment_muB": {"r²SCAN+rVV10": 1.0, "PBEsol": 1.0, "RPBE": 1.0}}, "run_times": ["r²SCAN+rVV10 relaxation of a bulk metal in the DFT code (1 atoms): 7 s on 8 vCPUs (AMD EPYC).", "r²SCAN+rVV10 relaxation of a clean slab (64 atoms): 92 s on 16 vCPUs (AMD EPYC).", "search for sites and paths on the learned potential PET-MAD-S v1.6.0 (65 atoms): 279 s on 8 vCPUs (AMD EPYC).", "r²SCAN+rVV10 single points that steer the search in the DFT code, 3 runs (65 atoms): 55 to 83 s each on 16 vCPUs (AMD EPYC, AMD EPYC 9755).", "search for sites and paths on the learned potential PET-OMat-S v1.0.0, corrected to the DFT points so far, 5 runs (65 atoms): 154 to 231 s each on 8 vCPUs (AMD EPYC).", "r²SCAN+rVV10 points that settle a minimum, and its search for lower states, in the DFT code, 3 runs (65 atoms): 72 to 168 s each on 16 vCPUs (AMD EPYC, Intel Xeon).", "r²SCAN+rVV10 points that settle a saddle, and its search for lower states, in the DFT code, 3 runs (65 atoms): 67 to 116 s each on 16 vCPUs (AMD EPYC).", "r²SCAN+rVV10 single point of a clean slab, with the search for lower states, in the DFT code (64 atoms): 151 s on 16 vCPUs (AMD EPYC 9755).", "r²SCAN+rVV10 states of a free atom in the DFT code (1 atoms): 222 s on 8 vCPUs (AMD EPYC).", "r²SCAN+rVV10 single points for the adatom's vibrations in the DFT code, 2 runs (65 atoms): 60 to 107 s each on 16 vCPUs (AMD EPYC).", "PBEsol relaxation of a bulk metal in the DFT code (1 atoms): 5 s on 8 vCPUs (AMD EPYC).", "PBEsol relaxation of a clean slab, 2 runs (64 atoms): 7 to 57 s each on 16 vCPUs (AMD EPYC).", "PBEsol single point of a clean slab, with the search for lower states, in the DFT code (64 atoms): 96 s on 16 vCPUs (Intel Xeon 6975P-C).", "PBEsol states of a free atom in the DFT code (1 atoms): 65 s on 8 vCPUs (AMD EPYC).", "PBEsol points that settle a minimum, and its search for lower states, in the DFT code, 2 runs (65 atoms): 99 to 122 s each on 16 vCPUs (AMD EPYC, Intel Xeon).", "PBEsol points that settle a saddle, and its search for lower states, in the DFT code (65 atoms): 119 s on 16 vCPUs (AMD EPYC).", "RPBE relaxation of a bulk metal in the DFT code (1 atoms): 6 s on 8 vCPUs (AMD EPYC).", "RPBE relaxation of a clean slab, 2 runs (64 atoms): 11 to 60 s each on 16 vCPUs (AMD EPYC, Intel Xeon).", "RPBE single point of a clean slab, with the search for lower states, in the DFT code (64 atoms): 108 s on 16 vCPUs (AMD EPYC 9755).", "RPBE states of a free atom in the DFT code (1 atoms): 41 s on 8 vCPUs (AMD EPYC).", "RPBE points that settle a minimum, and its search for lower states, in the DFT code, 2 runs (65 atoms): 75 to 199 s each on 16 vCPUs (Intel Xeon).", "RPBE points that settle a saddle, and its search for lower states, in the DFT code (65 atoms): 102 s on 16 vCPUs (Intel Xeon)."]}